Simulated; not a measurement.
{"formula": "DyP5", "space_group": "P2_1/m", "property": "surface energy and band edges", "of": {"face": "(1 0 -1)", "termination": "P, with DyP2 at 1.10 Å beneath it as cut"}, "method": {"name": "r²SCAN on a slab, with HSE06 for the band edges that are marked so", "program": "our DFT code", "known_error": "In our tests on ten faces, ionisation energies were on average 0.4 eV off in HSE06 and 0.8 in r²SCAN, and up to 1.1 and 1.7 too low (MgO), and seven faces' affinities 0.3 and 0.4 eV off on average, and up to 0.9 and 1.2; the surface energy is untested."}, "notes": ["The cut isn't flat, but goes round some atoms.", "The cut breaks 9.9 Dy–P (3.00 to 3.03 Å) and 3.3 P–P (2.19 Å) bonds per nm², for the two new faces together.", "The band edges leave out the 4f levels of Dy, which may really lie in the gap and set the ionisation energy or the affinity.", "The slab is bare and stoichiometric. A learned potential (PET-OMat) chose its cut and starting positions, from which r²SCAN relaxed it, with its middle held. A reconstruction may have been missed.", "The remaining notes are on the crystal's structure and ground state.", "Dy is calculated as trivalent, with its 4f electrons held in the core, so their moment and levels are left out. Its PAW file is pslibrary's, regenerated with an added f projector that was set by agreement with VASP."], "caution": "The crystal's structure or ground state is in some doubt; see the notes after the results.", "values": {"surface_energy_J_per_m2": 0.8, "ionisation_energy_eV": 4.99, "electron_affinity_eV": 4.69, "ionisation_energy_hse06_eV": 5.25, "electron_affinity_hse06_eV": 4.59, "gap_at_face_eV": 0.3, "tensile_surface_stress_averaged_over_directions_N_per_m": 1.1, "outer_atoms_move_out_from_slab_middle_A": {"P": 0.23}}, "structure": {"cell": {"a": 4.958, "b": 9.404, "c": 5.356, "beta": 102.34}, "sites": [["Dy", "2e", 0.0034, 0.25, 0.3476], ["P", "2e", 0.2795, 0.25, 0.8942], ["P", "4f", 0.2875, 0.529, 0.4035], ["P", "4f", 0.3845, 0.5921, 0.045]], "relaxed_in": "r²SCAN", "starting_structure": "a calculated one from the Materials Project", "slab": {"atoms": 60, "thickness_A": 20.0, "surface_cell": {"a": 6.47, "b": 9.4, "gamma": 90.0}}}, "ground_state": {"method": "r²SCAN", "program": "our DFT code", "energy_above_hull_meV_per_atom": 0, "magnetic_order_without_4f_moments": "none"}, "notes_on_the_results": {"notes": ["Another cut of this face gives 0.93 J/m².", "The remaining notes are on the crystal's structure and ground state.", "In r²SCAN, a gap as narrow as this crystal's is often half the real one, or less."]}, "run_times": {"this_property": ["The learned potential PET-OMat, first guess at the structure, which DFT may not use (12 atoms): 10 s on 4 vCPUs (AMD EPYC).", "The learned potential PET-OMat, screening and relaxations of candidate slabs, 4 runs (at most 128 atoms): from 1.9 min (1 face) to 6.2 min (14 faces) on 16 vCPUs (AMD EPYC), summing to 12 min.", "Our DFT code, r²SCAN relaxation in a fixed cell, 11 runs (cell with vacuum): from 22 s (36 atoms, 12 k-points, 5 steps) to 74 s (72 atoms, 15 k-points, 8 steps) on 16 vCPUs (AMD EPYC), summing to 8.8 min.", "Our DFT code, r²SCAN single point, 16 runs: from 11 s (24 atoms, 72 k-points) to 65 s (60 atoms, 54 k-points, cell with vacuum) on 16 vCPUs (AMD EPYC), summing to 7.3 min.", "Our DFT code, r²SCAN single point, 5 runs: from 13 s (12 atoms, 135 k-points) to 30 s (36 atoms, 6 k-points, cell with vacuum) on 4 vCPUs (AMD EPYC), summing to 1.7 min.", "Our DFT code, r²SCAN single point with band energies, 4 runs (cell with vacuum): from 43 s (60 atoms, 15 k-points, bands at 14 k-points) to 97 s (72 atoms, 18 k-points, bands at 22 k-points) on 16 vCPUs (AMD EPYC), summing to 4.4 min.", "Our DFT code, r²SCAN single point with band energies, 2 runs (12 atoms, bands at 1 k-point): 11 s (72 k-points) and 12 s (90 k-points) on 4 vCPUs (AMD EPYC).", "Our DFT code, HSE06 single point with band energies (12 atoms, 72 k-points, bands at 2 k-points): 2.3 min on 16 vCPUs (AMD EPYC).", "Our DFT code, HSE06 single point, 5 runs (cell with vacuum): from 5.0 min (24 atoms, 12 k-points) to 1.9 h (60 atoms, 4 k-points) on 16 vCPUs (AMD EPYC), summing to 3.0 h.", "Together these used 58 vCPU-hours.", "These runs were for 5 cuts of its faces together."]}}